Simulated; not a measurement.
{"material": "Hf0.5Zr0.5O2 with Y on 6.25% of the cation sites and H on 3.12% of the anion sites, stress-free", "wanted": "its permittivity, stiffness and piezoelectric constants", "series": ["Hf0.5Zr0.5O2 with 2 Y on cation sites and 2 X on anion sites, in a cell of 32 formula units, stress-free: the element X changes", "Hf0.5Zr0.5O2 with 2 X on cation sites and 2 H on anion sites, in a cell of 32 formula units, stress-free: the element X changes", "Hf0.5Zr0.5O2 with n Y on cation sites and n H on anion sites, in a cell of 32 formula units, stress-free: the number n changes", "Fluorite oxides with 2 Y on cation sites and 2 H on anion sites, in a cell of 32 formula units, stress-free: the host changes"], "method": "Plane-wave PAW DFT in our DFT code, at 0 K, in a neutral periodic cell of 32 formula units, Hf15Zr15Y2O62H2, with a smooth cutoff centred at 570 eV (510 in HSE06). Structures were searched with the learned potential PET-MAD, and relaxed on the forces of r²SCAN+rVV10. The cations are in one fixed quasi-random arrangement. Vacancies and guest anions are on the lowest sites that a search of each stress-free phase found. The search for the tetragonal phase leans against forms in which Hf and Zr lose their eighth bond, so such a form can lie lower. The cell's edges are relaxed and its angles held, but for the monoclinic one. Values in r²SCAN, PBEsol, LDA and HSE06 are each relaxed again in that functional, on its own lattice. Gaps are between the last filled and the first empty level on four k-points that include Γ, after a search for lower electronic states. Optical permittivities and Born charges are by perturbation theory, on k-points that our DFT code refines. The ions' harmonic response, the stiffness and the Berry phases are by finite differences on the k-point (¼, ¼, ¼), and in HSE06 on those four points.", "definitions": "Permittivities are relative and at fixed strain, stiffnesses are at fixed field, and piezoelectric constants are the proper ones. All are those of one domain, with no part from moving walls, hopping defects or a change of phase. Axes 1, 2 and 3 are x, y and z, which lie along or near each cell's a, b and c. In the polar phase a is the long axis, and c points along the polarisation as counted from the fluorite structure. The tetragonal phase has a cell like the fluorite's, and its fourfold axis is that of its largest shift, which is usually a. d33f is along c, with the plane across it clamped. A mean is a third of the trace. The effective polar frequency is that at which one vibration with all the Born charges' strength would give the ions' part of the permittivity. The shifts are means along axis 3, for a field or a strain along it, and linearity is tested only there. Coordinations are Hoppe's effective ones.", "known_errors": ["Mean errors of r²SCAN+rVV10 against measurements at room temperature, with marks that were set beforehand: monoclinic and polar fluorites' static permittivity, 17% on 4 values (mark 25%); bulk yttria-stabilised zirconia's static permittivity, 21% on 4 values (mark 20%) and 44% on 1 change with doping, which misses; doped tetragonal and cubic films' static permittivity, 41% on 6 values (mark 25%), which misses; yttria-stabilised zirconia's optical permittivity, 9% on 1 value (mark 10%).", "For HfO2 and its alloys alone, the sizes were off by these amounts: static permittivity −31 to +145% (8 values).", "For ZrO2 and its alloys alone, the sizes were off by these amounts: static permittivity −11 to +27% (6 values); optical permittivity +9% (1 value).", "Laboratories differ by up to about half on these permittivities. Stiffnesses, piezoelectric constants, strained films and uncompensated vacancies weren't checked against measurements.", "Against denser k-meshes, in one or two doped cells, the semilocal permittivities, stiffnesses and e33 moved by 0.2% at most, and the shears' e by under 2%, but the one k-point splits tetragonal HfO2's two equal principal values by up to 6%.", "In 16 polar cells VASP, along our DFT code's patterns of shifts, differed on average by 2.9% in the ions' part of ε33, 3.7% in e33 and 0.6% in C33.", "In 3 doped hafnias, the standard deviation between two or three quasi-random arrangements was 0 to 2% in the monoclinic phase's mean static permittivity, 1 to 5% in the polar one's, 18 to 39% in the tetragonal one's and 7 to 43% in e33.", "In 5 doped zirconias, the standard deviation between two or three quasi-random arrangements was 0 to 1% in the monoclinic phase's mean static permittivity, 1 to 10% in the polar one's, 2 to 7% in the tetragonal one's and 3 to 32% in e33."], "doubts": ["Some of these results are doubtful; see the notes after them."], "phases": {"polar orthorhombic (Pca2₁)": {"mean_static_permittivity": {"r²SCAN+rVV10": 22.7, "r²SCAN": 23.4, "PBEsol": 23.9, "LDA": 22.6, "HSE06": 22.5}, "static_permittivity_11_22_33": {"r²SCAN+rVV10": [19.6, 23.9, 24.5], "r²SCAN": [20.1, 24.8, 25.2], "PBEsol": [20.8, 25.7, 25.3], "LDA": [19.7, 24.2, 23.9], "HSE06": [19.4, 23.7, 24.3]}, "mean_optical_permittivity": {"r²SCAN+rVV10": 4.86, "r²SCAN": 4.83, "PBEsol": 5.29, "LDA": 5.29, "HSE06": 4.52}, "e33_C_per_m2": {"r²SCAN+rVV10": -1.44, "r²SCAN": -1.28, "PBEsol": -1.36, "LDA": -1.55, "HSE06": -1.22}, "e31_C_per_m2": {"r²SCAN+rVV10": -1.4, "r²SCAN": -1.64, "PBEsol": -1.33, "LDA": -1.02, "HSE06": -1.69}, "e32_C_per_m2": {"r²SCAN+rVV10": -1.59, "r²SCAN": -1.57, "PBEsol": -1.5, "LDA": -1.46, "HSE06": -1.49}, "e15_C_per_m2": {"r²SCAN+rVV10": -0.18, "r²SCAN": -0.24, "PBEsol": -0.18, "LDA": -0.11, "HSE06": -0.26}, "e24_C_per_m2": {"r²SCAN+rVV10": 0.64, "r²SCAN": 0.63, "PBEsol": 0.68, "LDA": 0.7, "HSE06": 0.54}, "d33_pm_per_V": {"r²SCAN+rVV10": -2.4, "r²SCAN": -1.7, "PBEsol": -2.3, "LDA": -3.1, "HSE06": -1.5}, "d31_pm_per_V": {"r²SCAN+rVV10": -2.0, "r²SCAN": -3.2, "PBEsol": -1.9, "LDA": -0.5, "HSE06": -3.5}, "d32_pm_per_V": {"r²SCAN+rVV10": -2.5, "r²SCAN": -2.4, "PBEsol": -2.5, "LDA": -2.5, "HSE06": -2.0}, "d15_pm_per_V": {"r²SCAN+rVV10": -2.1, "r²SCAN": -2.9, "PBEsol": -2.3, "LDA": -1.2, "HSE06": -3.2}, "d24_pm_per_V": {"r²SCAN+rVV10": 7.2, "r²SCAN": 7.2, "PBEsol": 8.2, "LDA": 8.0, "HSE06": 6.0}, "d33f_pm_per_V": {"r²SCAN+rVV10": -3.83, "r²SCAN": -3.36, "PBEsol": -3.74, "LDA": -4.12, "HSE06": -3.12}, "C11_C22_C33_GPa": {"r²SCAN+rVV10": [377, 390, 381], "r²SCAN": [357, 389, 384], "PBEsol": [363, 375, 367], "LDA": [397, 394, 380], "HSE06": [353, 399, 395]}, "C23_C13_C12_GPa": {"r²SCAN+rVV10": [128, 114, 148], "r²SCAN": [128, 106, 138], "PBEsol": [127, 114, 145], "LDA": [135, 130, 164], "HSE06": [130, 103, 136]}, "C44_C55_C66_GPa": {"r²SCAN+rVV10": [89, 87, 124], "r²SCAN": [88, 82, 119], "PBEsol": [83, 81, 117], "LDA": [88, 90, 127], "HSE06": [91, 81, 119]}, "Hill_bulk_and_shear_moduli_GPa": {"r²SCAN+rVV10": [214, 109], "r²SCAN": [208, 106], "PBEsol": [208, 103], "LDA": [225, 109], "HSE06": [209, 108]}, "gap_eV": {"r²SCAN+rVV10": 4.54, "r²SCAN": 4.54, "PBEsol": 4.0, "LDA": 4.01, "HSE06": 5.68}, "lattice_constants_A": {"r²SCAN+rVV10": [5.258, 5.053, 5.084], "r²SCAN": [5.274, 5.064, 5.098], "PBEsol": [5.248, 5.047, 5.076], "LDA": [5.203, 5.01, 5.034], "HSE06": [5.263, 5.059, 5.092]}, "what_explains_them_in_r²SCAN+rVV10": {"volume_per_cation_site_A3": 33.76, "density_g_per_cm3": 8.019, "by_element": {"Y": {"coordination": 6.9, "bond_A": 2.255, "bader_charge_e": 2.23, "mean_born_charge_e": 3.9, "shift_against_O_pm_per_MV_per_cm": 1.0, "shift_against_O_pm_per_percent_of_strain": -1.77}, "Hf": {"coordination": 6.8, "bond_A": 2.131, "bader_charge_e": 2.72, "mean_born_charge_e": 5.22, "shift_against_O_pm_per_MV_per_cm": 0.77, "shift_against_O_pm_per_percent_of_strain": -1.01}, "Zr": {"coordination": 6.7, "bond_A": 2.143, "bader_charge_e": 2.68, "mean_born_charge_e": 5.29, "shift_against_O_pm_per_MV_per_cm": 0.83, "shift_against_O_pm_per_percent_of_strain": -1.02}, "O": {"coordination": 3.4, "bond_A": 2.14, "bader_charge_e": -1.36, "mean_born_charge_e": -2.64}, "H": {"coordination": 3.0, "bond_A": 2.148, "bader_charge_e": -0.66, "mean_born_charge_e": -0.95, "shift_against_O_pm_per_MV_per_cm": -0.61, "shift_against_O_pm_per_percent_of_strain": 1.04}}, "largest_shear_stress_that_the_held_shape_leaves_GPa": 0.6, "anions'_mean_polar_shift_A": 0.279, "vacancies'_and_guest_anions'_sites": [{"what": "H", "bonded_sites": ["Hf", "Y", "Zr"], "nearest_dopant_A": 2.0}, {"what": "H", "bonded_sites": ["Hf", "Y", "Zr"], "nearest_dopant_A": 2.0}], "effective_polar_frequency_per_cm": 313, "ions'_part_of_the_permittivity_33": {"linear": 19.7, "between fields of ±1 MV/cm": 19.7}, "with_the_ions_clamped": {"e33_C_per_m2": 0.6, "C33_GPa": 426}, "ions'_part_of_e33_C_per_m2": {"linear": -2.04, "between strains of ±0.5%": -2.05}}}, "tetragonal (P4₂/nmc)": {"mean_static_permittivity": {"r²SCAN+rVV10": 55.5, "r²SCAN": 39.0, "PBEsol": 55.3, "LDA": 40.1, "HSE06": 65.4}, "static_permittivity's_principal_values": {"r²SCAN+rVV10": [19.6, 62.6, 84.4], "r²SCAN": [19.9, 45.5, 51.4], "PBEsol": [21.0, 64.4, 80.5], "LDA": [21.6, 45.3, 53.4], "HSE06": [19.7, 74.3, 102.2]}, "mean_optical_permittivity": {"r²SCAN+rVV10": 4.91, "r²SCAN": 4.86, "PBEsol": 5.36, "LDA": 5.39, "HSE06": 4.58}, "Hill_bulk_and_shear_moduli_GPa": {"r²SCAN+rVV10": [187, 63]}, "gap_eV": {"r²SCAN+rVV10": 4.52, "r²SCAN": 4.56, "PBEsol": 3.96, "LDA": 3.89, "HSE06": 5.51}, "lattice_constants_A": {"r²SCAN+rVV10": [5.182, 5.075, 5.086], "r²SCAN": [5.218, 5.097, 5.101], "PBEsol": [5.165, 5.067, 5.078], "LDA": [5.098, 5.027, 5.041], "HSE06": [5.19, 5.078, 5.087]}, "share_of_Hf_and_Zr_with_eight_bonds_of_those_that_vacancies_allow": {"r²SCAN+rVV10": 0.93, "r²SCAN": 0.57, "PBEsol": 0.93, "LDA": 0.93, "HSE06": 0.93}, "what_explains_them_in_r²SCAN+rVV10": {"volume_per_cation_site_A3": 33.45, "density_g_per_cm3": 8.095, "by_element": {"Y": {"coordination": 7.6, "bond_A": 2.294, "bader_charge_e": 2.25, "mean_born_charge_e": 3.93, "shift_against_O_pm_per_MV_per_cm": 2.58}, "Hf": {"coordination": 6.4, "bond_A": 2.131, "bader_charge_e": 2.73, "mean_born_charge_e": 5.29, "shift_against_O_pm_per_MV_per_cm": 3.12}, "Zr": {"coordination": 6.9, "bond_A": 2.157, "bader_charge_e": 2.69, "mean_born_charge_e": 5.37, "shift_against_O_pm_per_MV_per_cm": 2.37}, "O": {"coordination": 3.4, "bond_A": 2.153, "bader_charge_e": -1.36, "mean_born_charge_e": -2.67}, "H": {"coordination": 2.8, "bond_A": 2.122, "bader_charge_e": -0.62, "mean_born_charge_e": -0.96, "shift_against_O_pm_per_MV_per_cm": 1.5}}, "largest_shear_stress_that_the_held_shape_leaves_GPa": 0.3, "anions'_mean_tetragonal_shift_along_a_b_c_A": [0.25, 0.01, 0.06], "vacancies'_and_guest_anions'_sites": [{"what": "H", "bonded_sites": ["Hf", "Y", "Zr", "Zr"], "nearest_dopant_A": 2.1}, {"what": "H", "bonded_sites": ["Hf", "Zr", "Zr", "Zr"], "nearest_dopant_A": 4.0}], "effective_polar_frequency_per_cm": 187, "ions'_part_of_the_permittivity_33": {"linear": 66.1, "between fields of ±1 MV/cm": 66.1}}}, "monoclinic (P2₁/c)": {"mean_static_permittivity": {"r²SCAN+rVV10": 18.0, "r²SCAN": 18.4, "PBEsol": 18.8, "LDA": 17.9, "HSE06": 17.7}, "static_permittivity's_principal_values": {"r²SCAN+rVV10": [15.0, 18.9, 20.1], "r²SCAN": [15.4, 19.2, 20.5], "PBEsol": [15.7, 19.6, 21.2], "LDA": [14.9, 18.7, 20.1], "HSE06": [15.1, 18.3, 19.7]}, "mean_optical_permittivity": {"r²SCAN+rVV10": 4.68, "r²SCAN": 4.65, "PBEsol": 5.08, "LDA": 5.09, "HSE06": 4.35}, "Hill_bulk_and_shear_moduli_GPa": {"r²SCAN+rVV10": [190, 94]}, "gap_eV": {"r²SCAN+rVV10": 4.38, "r²SCAN": 4.39, "PBEsol": 3.84, "LDA": 3.83, "HSE06": 5.53}, "lattice_constants_A": {"r²SCAN+rVV10": [5.305, 5.134, 5.203], "r²SCAN": [5.333, 5.155, 5.202], "PBEsol": [5.304, 5.134, 5.193], "LDA": [5.251, 5.09, 5.159], "HSE06": [5.328, 5.157, 5.188]}, "what_explains_them_in_r²SCAN+rVV10": {"angles_deg": [90.0, 90.0, 99.2], "volume_per_cation_site_A3": 34.98, "density_g_per_cm3": 7.74, "by_element": {"Y": {"coordination": 6.9, "bond_A": 2.241, "bader_charge_e": 2.22, "mean_born_charge_e": 3.85, "shift_against_O_pm_per_MV_per_cm": 0.5}, "Hf": {"coordination": 6.7, "bond_A": 2.126, "bader_charge_e": 2.72, "mean_born_charge_e": 5.14, "shift_against_O_pm_per_MV_per_cm": 0.52}, "Zr": {"coordination": 6.7, "bond_A": 2.138, "bader_charge_e": 2.68, "mean_born_charge_e": 5.21, "shift_against_O_pm_per_MV_per_cm": 0.54}, "O": {"coordination": 3.4, "bond_A": 2.138, "bader_charge_e": -1.36, "mean_born_charge_e": -2.6}, "H": {"coordination": 2.9, "bond_A": 2.127, "bader_charge_e": -0.64, "mean_born_charge_e": -0.9, "shift_against_O_pm_per_MV_per_cm": 0.02}}, "vacancies'_and_guest_anions'_sites": [{"what": "H", "bonded_sites": ["Hf", "Y", "Zr"], "nearest_dopant_A": 2.0}, {"what": "H", "bonded_sites": ["Hf", "Y", "Zr"], "nearest_dopant_A": 2.0}], "effective_polar_frequency_per_cm": 355, "ions'_part_of_the_permittivity_33": {"linear": 14.1, "between fields of ±1 MV/cm": 14.1}}}}, "changes": {"from": "Hf0.5Zr0.5O2, stress-free", "the polar phase's mean static permittivity": {"r²SCAN+rVV10": -0.2, "r²SCAN": -0.2, "PBEsol": -0.3, "LDA": -0.1, "HSE06": -0.2, "methods_agree_on_the_sign": "too close to tell"}, "the polar phase's e33, in C/m²": {"r²SCAN+rVV10": 0.08, "r²SCAN": 0.09, "PBEsol": 0.08, "LDA": 0.06, "HSE06": 0.13, "methods_agree_on_the_sign": "yes"}, "the polar phase's d33 with its plane clamped, in pm/V": {"r²SCAN+rVV10": 0.05, "r²SCAN": 0.12, "PBEsol": 0.08, "LDA": 0.04, "HSE06": 0.2, "methods_agree_on_the_sign": "too close to tell"}, "the tetragonal phase's mean static permittivity": {"r²SCAN+rVV10": -4.7, "r²SCAN": -38.3, "PBEsol": -8.1, "LDA": -6.1, "HSE06": 2.5, "methods_agree_on_the_sign": "no"}, "the monoclinic phase's mean static permittivity": {"r²SCAN+rVV10": -0.5, "r²SCAN": -0.4, "PBEsol": -0.6, "LDA": -0.6, "HSE06": -0.4, "methods_agree_on_the_sign": "yes"}}, "r²SCAN+rVV10_structure_of_the_polar_phase": {"cell_A": [[10.516, 0.0, 0.0], [0.0, 10.106, 0.0], [0.0, 0.0, 10.167]], "fractional_positions": {"Y": "0.9877 0.9935 0.9953; 0.7613 0.4916 0.7467", "Hf": "0.9847 0.9897 0.5006; 0.0173 0.7588 0.2496; 0.9832 0.4913 0.4993; 0.0138 0.2599 0.7483; 0.7351 0.7587 0.4977; 0.7329 0.2566 0.4994; 0.5107 0.7609 0.7487; 0.5154 0.7586 0.2493; 0.4861 0.4916 0.0014; 0.4854 0.4885 0.5017; 0.5157 0.2567 0.7500; 0.2656 0.9895 0.2513; 0.2344 0.7569 0.0004; 0.2339 0.7571 0.4992; 0.2393 0.2629 0.9990", "Zr": "0.0159 0.7559 0.7486; 0.9847 0.4909 0.9989; 0.0144 0.2630 0.2568; 0.7650 0.9913 0.7465; 0.7679 0.9921 0.2520; 0.7365 0.7638 0.0072; 0.7661 0.4926 0.2499; 0.7344 0.2589 0.0001; 0.4830 0.9918 0.0000; 0.4839 0.9898 0.5002; 0.5157 0.2579 0.2506; 0.2619 0.9899 0.7522; 0.2664 0.4909 0.7487; 0.2672 0.4925 0.2507; 0.2346 0.2562 0.4998", "O": "0.8604 0.8526 0.8710; 0.8840 0.8530 0.6223; 0.8690 0.8544 0.3758; 0.8796 0.8486 0.1289; 0.9359 0.5927 0.8237; 0.8221 0.5928 0.5569; 0.9373 0.5874 0.3147; 0.8129 0.5864 0.0629; 0.8726 0.3460 0.8772; 0.8842 0.3515 0.6204; 0.8661 0.3545 0.3753; 0.8869 0.3565 0.1264; 0.9297 0.0895 0.8023; 0.8141 0.0849 0.5600; 0.9380 0.0882 0.3177; 0.8158 0.0960 0.0767; 0.6129 0.8870 0.8756; 0.6324 0.8877 0.6255; 0.6155 0.8914 0.3757; 0.6322 0.8970 0.1269; 0.5754 0.6503 0.5820; 0.6843 0.6621 0.3178; 0.5673 0.6601 0.0701; 0.6105 0.3897 0.8774; 0.6268 0.3839 0.6199; 0.6174 0.3948 0.3745; 0.6341 0.3944 0.1252; 0.6795 0.1563 0.8216; 0.5676 0.1529 0.5734; 0.6825 0.1596 0.3216; 0.5629 0.1595 0.0706; 0.3654 0.8535 0.8744; 0.3828 0.8523 0.6247; 0.3660 0.8531 0.3741; 0.3844 0.8560 0.1246; 0.4418 0.5892 0.8210; 0.3213 0.5904 0.5697; 0.4364 0.5904 0.3218; 0.3183 0.5892 0.0698; 0.3656 0.3550 0.8745; 0.3834 0.3527 0.6245; 0.3673 0.3563 0.3748; 0.3856 0.3561 0.1236; 0.4288 0.0902 0.8206; 0.3153 0.0880 0.5712; 0.4324 0.0888 0.3206; 0.3088 0.0904 0.0711; 0.1210 0.8835 0.8703; 0.1339 0.8931 0.6217; 0.1172 0.8940 0.3753; 0.1383 0.8896 0.1281; 0.1872 0.6546 0.8223; 0.0715 0.6558 0.5701; 0.1849 0.6598 0.3212; 0.0687 0.6578 0.0724; 0.1184 0.3912 0.8757; 0.1335 0.3924 0.6256; 0.1172 0.3956 0.3765; 0.1364 0.3868 0.1258; 0.1735 0.1519 0.8347; 0.0676 0.1582 0.5690; 0.1833 0.1597 0.3166", "H": "0.6780 0.6707 0.8294; 0.0704 0.1718 0.0796"}}, "notes_on_the_results": {"doubts": ["In r²SCAN the tetragonal cell has distorted with the cell's own period, and only 57% of the Hf and Zr that could have eight bonds keep them. That can halve its permittivity. The other methods are in a less distorted form.", "The methods disagree widely on the tetragonal phase's mean static permittivity: from 39.0 to 65.4."]}, "run_times": ["one phase's search with PET-MAD, and its r²SCAN+rVV10 relaxations in our DFT code, 6 runs (96 atoms): 789 to 4,162 s each on 8 vCPUs (AMD EPYC, Intel Xeon).", "r²SCAN+rVV10 relaxations and responses to fields and strains, for 3 phases, in our DFT code (96 atoms): 11,093 s on 16 vCPUs (Intel Xeon).", "the phases relaxed again in r²SCAN, in our DFT code, with steps from PET-MAD (96 atoms): 163 s on 8 vCPUs (Intel Xeon).", "r²SCAN relaxations and responses to fields and strains, for 3 phases, in our DFT code (96 atoms): 3,076 s on 16 vCPUs (AMD EPYC).", "the phases relaxed again in PBEsol, in our DFT code, with steps from PET-MAD (96 atoms): 177 s on 8 vCPUs (AMD EPYC).", "PBEsol relaxations and responses to fields and strains, for 3 phases, in our DFT code (96 atoms): 1,876 s on 16 vCPUs (Intel Xeon).", "the phases relaxed again in LDA, in our DFT code, with steps from PET-MAD (96 atoms): 149 s on 8 vCPUs (AMD EPYC).", "LDA relaxations and responses to fields and strains, for 3 phases, in our DFT code (96 atoms): 1,328 s on 16 vCPUs (Intel Xeon).", "HSE06 relaxations and responses to fields and strains, for 3 phases, in our DFT code (96 atoms): 452 s on one H100."]}